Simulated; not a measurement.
{"material": "amorphous Hf₆₃Al₁₉Zr₁₈ oxide", "family": "amorphous high-κ oxides", "design": {"base": "Hf", "second": "Zr", "second_percent": 18, "third": "Al", "third_percent": 19, "fourth": null, "fourth_percent": 0, "nitrogen": 0}, "nominal_atomic_percent": {"Al": 6.54, "Hf": 21.69, "O": 65.58, "Zr": 6.2}, "method": "One cell of this glass, which learned potentials quenched from the melt and DFT then relaxed. One cell's values scatter about the glass's. Springs kept the hot anions from pairing. So fast a quench leaves more disorder than a real glass has, and the composition may really crystallise or unmix. VASP then calculated the cells in r²SCAN+rVV10 at one k-point, without spin. A cell counts as relaxed if no force is over 0.15 eV/Å. A learned potential proposes how the ions follow a strain or a field, and directions in which it slides are pinned. That can leave one cell's modulus a fifth too high. The moduli are Voigt's averages, an upper bound. Neighbours are counted within 1.32 times the cation's usual distance to its three nearest anions, and their means are over the cations. The mean bond length averages each kind of bond's median. The formation energy is from the elements' crystals and molecules, whose runs had their own cutoff and k-meshes, with no correction. The electrons' responses are plain r²SCAN's. The spectrum is of independent electrons on a finer mesh, with the empty bands raised by HSE06's shift. Tauc's line is fitted where α is 30,000 to 200,000 per cm, and no gap is given where it ends well below the cells' lowest transitions. The index is at 633 nm, from ε∞ in a finite field, with that spectrum's dispersion.", "check_against_measurements": {"summary": "Against measurements on dense films and bulk glasses of oxides and oxynitrides, this method's mean error, and its root-mean-square error in a change, were: density 1% low and 5% (45 cases); Young's modulus 18% low and 21% (29 cases); index 1% high and 3% (34 cases); dielectric constant κ 3% low and 37% (76 cases); Tauc gap 13% low and 23% (31 cases, and 1 with no value). Over amorphous materials of all sorts, they were 1% high and 2% for 50 bond lengths, and 1% high and 13% for 53 coordination numbers. No formation energy or thermal conductivity was compared.", "properties": {"density": {"bar": "met", "least_change_taken_as_resolved": "12%"}, "Young's modulus": {"bar": "missed, with an error in a change of 21% (23% among films), against a bar of 11% and 64% for predicting no change", "least_change_taken_as_resolved": "26%"}, "refractive index": {"bar": "missed, with an error in a change of 4.1% among films, against a bar of 3.5% and 19% for predicting no change", "least_change_taken_as_resolved": "7%"}, "dielectric constant κ": {"bar": "missed, with an error in a change of 37% (45% among films), against a bar of 15% and 90% for predicting no change", "least_change_taken_as_resolved": "57%"}, "Tauc gap": {"bar": "missed, with an error in a change of 23%, against a bar of 9% and 39% for predicting no change", "least_change_taken_as_resolved": "26%"}, "mean bond length": {"bar": "missed, with an error in a change of 2.7% among films, against a bar of 2% and 22% for predicting no change", "least_change_taken_as_resolved": "4%"}, "mean coordination number": {"bar": "missed, with an error in a change of 13% (15% among films), against a bar of 10% and 69% for predicting no change", "least_change_taken_as_resolved": "17%"}}}, "atoms_in_the_cell": {"Al": 6, "Hf": 22, "O": 65, "Zr": 6}, "density_g_per_cm3": 8.026, "mean_coordination": 6.353, "mean_bond_length_angstrom": 2.076, "formation_energy_ev_per_atom": -3.629, "static_dielectric_constant": 22.471, "refractive_index": 2.073, "tauc_gap_ev": 5.354, "electronic_dielectric_constant": 4.174, "hse06_gap_between_levels_at_gamma_ev": 5.185, "failures": ["It gave no elastic constants. They came out unstable, which this method's noise can cause."], "structure_from_the_learned_potential": {"cubic_cell_side_angstrom": 10.594, "positions_angstrom": {"Al": [[3.034, 6.15, 8.696], [0.709, 7.863, 10.323], [2.46, 3.64, 3.08], [8.796, 6.247, 6.304], [5.11, 2.425, 1.395], [4.245, 1.298, 3.673]], "Hf": [[6.118, 4.532, 3.974], [1.77, 10.539, 1.067], [0.746, 5.285, 0.747], [8.178, 3.119, 6.723], [8.338, 8.794, 7.993], [3.718, 10.554, 8.924], [7.098, 7.324, 2.419], [2.548, 3.274, 9.506], [3.025, 10.154, 5.679], [3.564, 6.67, 1.817], [9.836, 2.549, 0.979], [9.433, 4.653, 3.946], [3.286, 6.36, 5.319], [1.494, 3.021, 5.862], [5.602, 7.249, 9.962], [6.154, 5.8, 7.294], [9.343, 9.801, 1.741], [8.253, 5.436, 9.843], [5.615, 3.234, 9.134], [7.537, 1.59, 3.197], [0.457, 7.488, 3.471], [0.449, 0.916, 8.171]], "O": [[4.09, 1.886, 8.452], [9.74, 7.354, 7.334], [10.235, 9.639, 8.078], [7.699, 3.327, 9.79], [0.381, 1.099, 1.894], [6.421, 3.223, 2.349], [1.902, 7.849, 9.042], [3.188, 1.724, 5.882], [7.891, 9.872, 9.658], [9.247, 7.887, 2.515], [10.085, 3.687, 5.712], [5.232, 9.255, 9.548], [1.524, 7.271, 1.211], [1.724, 5.16, 9.56], [0.7, 9.437, 2.736], [7.784, 5.532, 3.109], [9.455, 4.491, 0.656], [7.426, 9.231, 1.575], [9.935, 6.497, 4.927], [3.82, 6.442, 10.41], [7.142, 6.47, 0.585], [5.141, 5.897, 2.876], [2.605, 4.917, 1.888], [2.153, 6.434, 6.945], [2.57, 4.455, 4.745], [1.19, 2.589, 3.819], [1.196, 8.909, 5.301], [1.353, 2.78, 7.888], [10.002, 1.46, 9.901], [0.253, 9.481, 0.232], [5.92, 1.415, 10.499], [5.073, 2.789, 4.544], [6.074, 3.729, 7.059], [9.089, 0.161, 3.565], [2.675, 0.233, 3.699], [4.665, 6.961, 8.014], [7.35, 7.23, 8.806], [8.298, 1.078, 1.205], [4.286, 3.331, 0.105], [9.213, 1.69, 7.65], [3.942, 8.329, 5.57], [7.79, 4.784, 5.368], [0.237, 5.5, 2.795], [5.592, 0.847, 2.425], [3.778, 4.443, 8.351], [3.592, 2.424, 2.446], [6.136, 5.201, 9.302], [1.96, 0.914, 9.802], [5.122, 5.651, 5.503], [0.68, 1.053, 5.936], [7.412, 9.873, 6.68], [10.046, 6.656, 10.19], [5.201, 8.043, 1.35], [6.686, 1.682, 7.929], [9.085, 2.904, 2.95], [5.049, 0.185, 4.861], [3.676, 10.299, 0.635], [7.275, 7.256, 6.313], [8.395, 5.069, 7.714], [1.138, 3.252, 0.57], [6.473, 8.45, 3.928], [2.51, 7.092, 3.605], [7.445, 2.054, 5.16], [4.646, 10.339, 7.126], [2.153, 10.101, 7.591]], "Zr": [[7.98, 1.25, 9.441], [5.232, 1.737, 6.374], [0.529, 0.59, 3.983], [0.948, 8.202, 7.226], [5.973, 8.935, 5.684], [5.804, 10.08, 0.776]]}}, "structure_relaxed_by_dft": {"cubic_cell_side_angstrom": 10.55, "positions_angstrom": {"Al": [[3.03, 6.133, 8.636], [0.752, 7.882, 10.238], [2.373, 3.659, 3.02], [8.767, 6.196, 6.273], [5.053, 2.434, 1.407], [4.159, 1.339, 3.72]], "Hf": [[6.099, 4.534, 3.928], [1.787, 0.025, 1.172], [0.736, 5.302, 0.726], [8.192, 3.078, 6.72], [8.371, 8.71, 8.028], [3.731, 10.525, 8.892], [7.15, 7.359, 2.426], [2.522, 3.266, 9.462], [2.965, 10.127, 5.604], [3.527, 6.671, 1.797], [9.695, 2.601, 0.952], [9.411, 4.63, 3.916], [3.308, 6.316, 5.236], [1.508, 2.999, 5.815], [5.589, 7.222, 9.931], [6.144, 5.726, 7.283], [9.28, 9.825, 1.562], [8.23, 5.433, 9.825], [5.598, 3.188, 9.098], [7.434, 1.557, 3.208], [0.438, 7.5, 3.432], [0.483, 0.895, 8.174]], "O": [[4.09, 1.885, 8.339], [9.732, 7.28, 7.305], [10.251, 9.563, 8.025], [7.76, 3.267, 9.785], [0.251, 1.114, 1.863], [6.387, 3.241, 2.292], [1.954, 7.805, 8.96], [3.224, 1.72, 5.684], [8.146, 9.749, 9.812], [9.216, 7.882, 2.371], [10.056, 3.678, 5.713], [5.308, 9.25, 9.51], [1.52, 7.274, 1.184], [1.701, 5.144, 9.482], [0.639, 9.441, 2.684], [7.756, 5.536, 3.11], [9.384, 4.568, 0.734], [7.327, 9.326, 1.76], [9.863, 6.508, 4.878], [3.803, 6.424, 10.349], [7.097, 6.446, 0.622], [4.969, 5.814, 2.93], [2.563, 4.916, 1.817], [2.176, 6.365, 6.866], [2.558, 4.429, 4.682], [1.101, 2.61, 3.772], [1.152, 8.886, 5.234], [1.373, 2.751, 7.824], [9.971, 1.438, 9.879], [0.371, 9.507, 0.191], [5.859, 1.388, 10.441], [5.164, 2.745, 4.503], [6.084, 3.668, 7.043], [8.979, 0.152, 3.502], [2.608, 0.23, 3.572], [4.687, 6.954, 7.973], [7.355, 7.179, 8.824], [8.191, 1.127, 1.182], [4.236, 3.288, 0.097], [9.199, 1.623, 7.634], [3.867, 8.293, 5.558], [7.776, 4.738, 5.352], [0.262, 5.496, 2.791], [5.484, 0.883, 2.42], [3.794, 4.431, 8.32], [3.528, 2.445, 2.452], [6.138, 5.147, 9.295], [2.02, 0.995, 9.784], [5.122, 5.594, 5.513], [0.729, 1.024, 5.901], [7.357, 9.8, 6.793], [10.012, 6.692, 10.108], [5.194, 7.997, 1.369], [6.681, 1.641, 7.924], [8.974, 2.887, 2.966], [5.021, 0.128, 4.808], [3.629, 10.167, 0.61], [7.262, 7.205, 6.343], [8.368, 5.034, 7.699], [1.073, 3.258, 0.566], [6.373, 8.253, 4.011], [2.472, 7.098, 3.568], [7.445, 1.956, 5.204], [4.623, 10.28, 7.078], [2.169, 10.075, 7.555]], "Zr": [[7.955, 1.186, 9.425], [5.297, 1.673, 6.335], [0.399, 0.608, 3.944], [0.976, 8.132, 7.152], [5.908, 8.841, 5.761], [5.71, 10.036, 0.85]]}}, "run_times": ["melt and quench on the learned potential PET-MAD-S 1.6 (with VASP's single points, to correct its pressure), 6 runs (96 to 101 atoms): 7,478 to 9,270 s each on 4 vCPUs (AMD EPYC).", "r²SCAN+rVV10 relaxation in VASP, 6 runs (96 to 101 atoms): 342 to 1,353 s each on 16 vCPUs (AMD EPYC).", "r²SCAN response to a field in VASP, 4 runs (96 to 101 atoms): 1,187 to 2,734 s each on 16 vCPUs (AMD EPYC, Intel Xeon).", "r²SCAN+rVV10 force constants in VASP, 4 runs (96 to 101 atoms): 494 to 1,132 s each on 16 vCPUs (AMD EPYC).", "r²SCAN+rVV10 elastic constants in VASP, with no result: 1,095 s on 16 vCPUs (Intel Xeon).", "HSE06 levels in VASP, 4 runs (96 to 101 atoms): 276 to 328 s each on 16 vCPUs (AMD EPYC).", "r²SCAN optical spectrum in VASP, 4 runs (96 to 101 atoms): 586 to 698 s each on 16 vCPUs (AMD EPYC, Intel Xeon).", "r²SCAN+rVV10 elastic constants in VASP, 5 runs (96 to 101 atoms): 775 to 1,505 s each on 16 vCPUs (AMD EPYC, Intel Xeon)."]}